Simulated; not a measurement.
{"title": "Ge₂H₆(g) → GeH₃* + GeH₃*, at two neighbouring rebonded atoms at a step's foot (bare Si and bare Ge) on otherwise H-covered Si(001)-2×1 with rebonded SB steps", "sort": "dissociative adsorption", "process": "epitaxy on Si from the vapour, or its doping, pretreatment or contamination", "equation": "Ge₂H₆(g) → GeH₃* + GeH₃*", "surface": "H-covered Si(001)-2×1 with rebonded SB steps: a strip of the top layer, three dimers long, that repeats every eight surface spacings. The steps cross its dimer rows, and the lower terrace's first atoms are bonded to their edges. Each dangling bond bears H, except at the reacting site. The site is two neighbouring rebonded atoms at a step's foot (Si and Ge), which are bare. What it costs to uncover a site isn't counted. In the equation, * marks a group on the surface.", "molecules": ["digermane"], "series": [{"series": "dissociative adsorption, as the face changes (reaction: Ge₂H₆(g) → GeH₃* + GeH₃*; crystal: Si; cover of the other sites: H; site's atoms: Si and Ge)", "what_changes": "the face", "here": "(001)-2×1 with rebonded SB steps, at two neighbouring rebonded atoms at a step's foot (bare Si and bare Ge)"}, {"series": "dissociative adsorption, as the site's atoms change (reaction: Ge₂H₆(g) → GeH₃* + GeH₃*; crystal: Si; face: (001)-2×1 with rebonded SB steps; cover of the other sites: H; site: two neighbouring rebonded atoms at a step's foot)", "what_changes": "the site's atoms", "here": "at two neighbouring rebonded atoms at a step's foot (bare Si and bare Ge)"}, {"series": "dissociative adsorption, as the reaction changes (crystal: Si; face: (001)-2×1 with rebonded SB steps; cover of the other sites: H; at two neighbouring rebonded atoms at a step's foot (bare Si and bare Ge))", "what_changes": "the reaction", "here": "Ge₂H₆(g) → GeH₃* + GeH₃*"}], "method": {"slab": "The slab has 7 atomic layers, and was built at the bulk's r²SCAN+rVV10 lattice constants. Its lowest two layers are held, as is the underside's ending of H. The top's reconstruction and cover were chosen, and weren't tested against others. For this record DFT relaxed all but the 128 held atoms of the slab's 294 (GeSi₂₀₃H₉₀), in a periodic cell of 15.37 by 30.75 Å at 90° (4.73 nm²) that is 25 Å high.", "dft": "Plane-wave PAW DFT in our DFT code, with a cutoff of 510 eV (around which the plane waves fade out), the single k-point (0.25, 0.25), Gaussian smearing of 0.02 eV and a dipole correction. Each gas is one molecule in a box, at the same cutoff. Structures were converged on r²SCAN+rVV10's own forces, to 0.03 eV/Å unless a doubt says otherwise, by our optimiser, in which a learned potential only chooses the next point. Each energy is then a single point with a search for lower electronic states, magnetic ones included. The values in HSE06-D3(BJ), rev-vdW-DF2 and RPBE are such single points on r²SCAN+rVV10's structures, and not those methods' own minima or saddles. RPBE has no dispersion term, so can put a state that dispersion binds, as it does a large adsorbed molecule, far too high.", "search": "Paths were searched with the potential PET-MAD (PET-MAD-S 1.6, learned from r²SCAN without spin), with D3(BJ) added. From 2 choices of reacting atoms it relaxed 110 poses with the bonds half made, tried to climb from 17 of them to saddles, and drove the bonds from 10 other starts, and found 4 paths, repeats included. The choices were of these sorts: GeH₃ goes to the Si atom and GeH₃ to the Ge atom; GeH₃ goes to the Ge atom and GeH₃ to the Si atom. One of the lowest paths was then tried in DFT. Each saddle has a negative curvature in DFT, and was followed down on both sides. A lower path, or another reaction altogether, may exist. Any barrier between the gas and the path's start wasn't searched for in DFT.", "zero_point_terms": "They are harmonic, from the vibrations of 15 atoms at and around the reacting bonds, with all the others held. Each is for r²SCAN+rVV10's own states, and needn't suit a method whose value is between others."}, "known_errors": ["This sort of step missed our check against measurements. Against 3 measured activation energies of hydrides' and HCl's sticking on Si(001) and Ge(001), with zero-point terms added and the lowest of our mechanisms for each, r²SCAN+rVV10 was off by 0.33 eV on average (98% of their mean size), and too low in each. On the same structures the error was 0.26 eV (77%) in HSE06-D3(BJ), 0.21 eV (62%) in rev-vdW-DF2, 0.19 eV (57%) in RPBE. An apparent activation energy of sticking is only a rough measure of the saddle's energy from the gas.", "In 94 random steps of this kind, a second search with two to four times the tries found a path more than 0.1 eV lower, or one with no barrier, in 6, where barriers averaged 1.0 eV. Six slower ones hadn't ended, and neither search can find a mechanism that wasn't among its routes.", "On our structures, mostly of non-metals, VASP's single points repeated 133 of r²SCAN+rVV10's barriers to 0.008 eV on average (1% of their mean size), and 159 reaction energies to 0.012 eV (1%). A finer k-mesh moved such values by under 0.01 eV on average (under 1%), and by 0.17 eV at most.", "Energies are electronic ones, extrapolated to no smearing, with no zero-point, thermal or entropy terms and no spin–orbit coupling. They hold for this slab and coverage, and the slab's size wasn't varied for this case."], "doubts": ["Some of these results are doubtful; see the notes after them."], "reacting_bonds": {"site_and_mechanism": "GeH₃ goes to the Ge atom and GeH₃ to the Si atom", "bonds_to_form": ["Ge295–Ge24", "Ge296–Si23"], "bonds_to_break": ["Ge295–Ge296"]}, "outcome": "One saddle was found on the path.", "values": [{"quantity": "barrier", "definition": "The energy of the saddle less that of the path's start.", "eV": {"r²SCAN+rVV10": 0.56, "HSE06-D3(BJ)": 0.56, "rev-vdW-DF2": 0.55, "RPBE": 0.7}, "agreement": "The slab's 3 methods with dispersion span 0.01 eV, or 2% of r²SCAN+rVV10's value.", "zero_point_term_to_add_eV": {"r²SCAN+rVV10": -0.05}}, {"quantity": "saddle's energy from the gas", "definition": "The energy of the saddle less that of the reactants apart. It's negative where the saddle lies below the gas's level.", "eV": {"r²SCAN+rVV10": -0.05, "HSE06-D3(BJ)": -0.25, "rev-vdW-DF2": -0.25, "RPBE": 0.62}, "agreement": "The slab's 3 methods with dispersion agree on the sign, and span 0.20 eV. RPBE, without dispersion, has the opposite sign to r²SCAN+rVV10.", "zero_point_term_to_add_eV": {"r²SCAN+rVV10": -0.05}}, {"quantity": "reverse barrier, with further reactions", "definition": "The energy of the saddle less that of the path's end. It isn't that of the equation as written, since other bonds have changed too (in the path's end, Si23–H298 formed, and Ge296–H298 parted).", "eV": {"r²SCAN+rVV10": 1.12, "HSE06-D3(BJ)": 1.19, "rev-vdW-DF2": 1.03, "RPBE": 1.15}, "agreement": "The slab's 3 methods with dispersion span 0.16 eV, or 14% of r²SCAN+rVV10's value.", "zero_point_term_to_add_eV": {"r²SCAN+rVV10": -0.03}}, {"quantity": "adsorption energy", "definition": "The energy of the path's start less that of the reactants apart. It's negative where the gas binds, before it reacts. Only places near the reacting sites were searched.", "eV": {"r²SCAN+rVV10": -0.61, "HSE06-D3(BJ)": -0.81, "rev-vdW-DF2": -0.8, "RPBE": -0.08}, "agreement": "The slab's 3 methods with dispersion agree on the sign, and span 0.20 eV, or 33% of r²SCAN+rVV10's value. RPBE, without dispersion, has the same sign as r²SCAN+rVV10.", "zero_point_term_to_add_eV": {"r²SCAN+rVV10": 0.0}}, {"quantity": "reaction energy, with further reactions", "definition": "The energy of the path's end less that of the reactants apart. It's negative where the step releases energy. The product is the minimum in which this path ends, and may not be the lowest. It isn't that of the equation as written, since other bonds have changed too (in the path's end, Si23–H298 formed, and Ge296–H298 parted).", "eV": {"r²SCAN+rVV10": -1.18, "HSE06-D3(BJ)": -1.43, "rev-vdW-DF2": -1.28, "RPBE": -0.53}, "agreement": "The slab's 3 methods with dispersion agree on the sign, and span 0.25 eV, or 21% of r²SCAN+rVV10's value. RPBE, without dispersion, has the same sign as r²SCAN+rVV10.", "zero_point_term_to_add_eV": {"r²SCAN+rVV10": -0.02}}, {"quantity": "reaction energy to the lowest product found", "definition": "The same equation's energy, to the lowest product of a separate search over sites and conformers, which a learned potential proposed and DFT relaxed. No path to that product was calculated. This case's series take this value. Its route or site, before it relaxed: GeH₃ goes to the Si atom and GeH₃ to the Ge atom. In it Si23 is bonded to Ge295, Si55, Si54 and Si27; Ge24 is bonded to Ge296, Si55, Si56 and Si28; Ge295 is bonded to H300, H302, H301 and Si23; Ge296 is bonded to H299, H297, H298 and Ge24.", "eV": {"r²SCAN+rVV10": -2.55, "HSE06-D3(BJ)": -2.79, "rev-vdW-DF2": -2.48, "RPBE": -1.85}, "agreement": "The slab's 3 methods with dispersion agree on the sign, and span 0.31 eV, or 12% of r²SCAN+rVV10's value. RPBE, without dispersion, has the same sign as r²SCAN+rVV10."}], "rate_constants": {"about": "log₁₀ of rates in s⁻¹ over one saddle at one site, by harmonic transition-state theory. Each takes its method's energies, and r²SCAN+rVV10's quantum vibrations of the atoms that the zero-point terms cover, with those under 50 cm⁻¹ raised to that. The spread is that of the methods with dispersion. It isn't the whole error, since tunnelling, other paths, anharmonic motion and the other atoms' entropy are left out. None is given where a barrier is too low for the theory, or from a molecule that the method binds by under 3kT. They haven't been checked against measurements, and aren't rates of growth or etching.", "tables": [{"of": "From the gas over the saddle. It's for a free site and an ideal gas at 1 Torr, and holds while adsorbed molecules mostly desorb again. None is given where they would mostly fill the site.", "rates": [{"celsius": 400, "log10_per_second": {"r²SCAN+rVV10": 1.7, "HSE06-D3(BJ)": 3.2, "rev-vdW-DF2": 3.2, "RPBE": -3.3}, "spread_in_decades": 1.5}, {"celsius": 600, "log10_per_second": {"r²SCAN+rVV10": 1.7, "HSE06-D3(BJ)": 2.8, "rev-vdW-DF2": 2.9, "RPBE": -2.2}, "spread_in_decades": 1.2}, {"celsius": 800, "log10_per_second": {"r²SCAN+rVV10": 1.8, "HSE06-D3(BJ)": 2.7, "rev-vdW-DF2": 2.7, "RPBE": -1.4}, "spread_in_decades": 0.9}, {"celsius": 1000, "log10_per_second": {"r²SCAN+rVV10": 1.8, "HSE06-D3(BJ)": 2.6, "rev-vdW-DF2": 2.6, "RPBE": -0.8}, "spread_in_decades": 0.8}]}, {"of": "From the path's start over the saddle. The molecule can desorb instead, so this doesn't rank gases by how readily they react.", "rates": [{"celsius": 400, "log10_per_second": {"r²SCAN+rVV10": 8.4, "HSE06-D3(BJ)": 8.4, "rev-vdW-DF2": 8.5, "RPBE": null}, "spread_in_decades": 0.1}, {"celsius": 600, "log10_per_second": {"r²SCAN+rVV10": 9.3, "HSE06-D3(BJ)": 9.3, "rev-vdW-DF2": 9.4, "RPBE": null}, "spread_in_decades": 0.1}, {"celsius": 800, "log10_per_second": {"r²SCAN+rVV10": 9.9, "HSE06-D3(BJ)": 9.9, "rev-vdW-DF2": 9.9, "RPBE": null}, "spread_in_decades": 0.0}, {"celsius": 1000, "log10_per_second": {"r²SCAN+rVV10": 10.3, "HSE06-D3(BJ)": 10.3, "rev-vdW-DF2": 10.3, "RPBE": null}, "spread_in_decades": 0.0}]}]}, "notes": ["HSE06-D3(BJ)'s values are less sure, since the program warned of the saddle (dispersion reference change)."], "states": {"about": "All of these are r²SCAN+rVV10's, unless a key names another method. An atom's number is its place in the cell, and a bonded neighbour is any atom within about 1.3 times the sum of the covalent radii, which at a saddle can be a mere contact. Energies count from the surface before the step, with any arriving gas far away. An imaginary wavenumber is from DFT's curvature along a direction that the optimiser's model gave, so its size is a lower limit. Stiff vibrations are the harmonic ones above 1300 cm⁻¹, of the atoms around the reacting bonds alone. Bader's charges are left out where their basins were doubtful, and on a slab with covalent bonds between like atoms, where their signs can mislead. Löwdin's are on another scale, and are too positive by the electrons that their orbitals miss, as their mean shows. Atoms' moments are Hirshfeld's. A slab's gap and edges are those of the whole thin slab at its k-points, surface states and underside included, so they aren't the material's own. Those points omit Γ, so they can overstate even the slab's gap, and serve only to compare states. Where a molecule has no bound empty level, its LUMO is a state of its box. The dipole is the whole cell's, and is positive where its positive end is on top.", "in_order": [{"state": "the surface before the step", "is": "a minimum", "bonded_neighbours_Å": {"Si23": "Si55 2.37, Si54 2.38, Si27 2.51", "Ge24": "Si55 2.44, Si56 2.44, Si28 2.58"}, "loewdin_charges_e": {"Si23": 0.04, "Ge24": -0.03, "mean of all atoms": 0.04}, "moments_muB": {"cell": 0.0, "Si23": -0.58, "Ge24": 0.53}, "gap_eV": {"r²SCAN+rVV10": 1.03, "HSE06-D3(BJ)": 1.36}, "band_edges_from_the_vacuum_eV": {"r²SCAN+rVV10": {"highest_filled": -5.07, "lowest_empty": -4.04}, "HSE06-D3(BJ)": {"highest_filled": -5.24, "lowest_empty": -3.88}}, "dipole_e_Å": 0.46}, {"state": "the arriving gas", "is": "a molecule of Ge₂H₆", "lengths_Å": {"Ge295–Ge296": 2.4}, "stiff_vibrations_per_cm": [2136, 2141, 2145, 2146, 2155, 2156], "bonded_neighbours_Å": {"Ge295": "H302 1.52, H301 1.52, H300 1.52, Ge296 2.40", "Ge296": "H298 1.52, H299 1.52, H297 1.52, Ge295 2.40"}, "loewdin_charges_e": {"Ge295": 0.28, "Ge296": 0.28, "mean of all atoms": 0.04}, "homo_lumo_gap_eV": {"r²SCAN+rVV10": 6.99, "HSE06-D3(BJ)": 7.16}}, {"state": "the path's start", "is": "a minimum", "energy_eV": -0.61, "lengths_Å": {"Ge295–Ge24": 3.75, "Ge296–Si23": 3.23, "Ge295–Ge296": 2.4}, "stiff_vibrations_per_cm": [1739, 2123, 2127, 2154, 2166, 2183], "bonded_neighbours_Å": {"Si23": "H298 1.72, Si55 2.36, Si54 2.38, Si27 2.49", "Ge24": "Si55 2.49, Si56 2.51, Si28 2.66", "Ge295": "H302 1.52, H301 1.52, H300 1.53, Ge296 2.40", "Ge296": "H297 1.52, H299 1.53, H298 1.63, Ge295 2.40"}, "loewdin_charges_e": {"Si23": 0.24, "Ge24": -0.24, "Ge295": 0.3, "Ge296": 0.4, "mean of all atoms": 0.04}, "gap_eV": {"r²SCAN+rVV10": 1.11, "HSE06-D3(BJ)": 1.48}, "dipole_e_Å": 0.89, "other_bonds_since_the_reactants": "Si23–H298 formed"}, {"state": "the saddle", "is": "a saddle", "energy_eV": -0.05, "lengths_Å": {"Ge295–Ge24": 2.73, "Ge296–Si23": 3.08, "Ge295–Ge296": 2.58}, "angles_deg": {"Ge296–Ge295–Ge24": 84, "Ge295–Ge296–Si23": 98}, "imaginary_wavenumber_per_cm": 161, "stiff_vibrations_per_cm": [1688, 1798, 1977, 1990, 2059, 2114], "bonded_neighbours_Å": {"Si23": "H298 1.63, Si55 2.37, Si54 2.39, Si27 2.50", "Ge24": "Si55 2.47, Si56 2.49, Si28 2.62, Ge295 2.73", "Ge295": "H302 1.53, H300 1.55, H301 1.58, Ge296 2.58, Ge24 2.73", "Ge296": "H297 1.54, H299 1.55, H298 1.72, Ge295 2.58"}, "loewdin_charges_e": {"Si23": 0.23, "Ge24": -0.14, "Ge295": 0.29, "Ge296": 0.34, "mean of all atoms": 0.04}, "gap_eV": {"r²SCAN+rVV10": 1.05, "HSE06-D3(BJ)": 1.42}, "dipole_e_Å": 0.65, "other_bonds_since_the_reactants": "Si23–H298 formed"}, {"state": "the path's end", "is": "a minimum", "energy_eV": -1.18, "lengths_Å": {"Ge295–Ge24": 2.43, "Ge296–Si23": 2.74, "Ge295–Ge296": 3.67}, "stiff_vibrations_per_cm": [1702, 1894, 1918, 2100, 2129, 2146], "bonded_neighbours_Å": {"Si23": "H298 1.57, Si55 2.38, Si54 2.41, Si27 2.48, Ge296 2.74", "Ge24": "Ge295 2.43, Si55 2.43, Si56 2.44, Si28 2.56", "Ge295": "H302 1.52, H300 1.53, H301 1.53, Ge24 2.43", "Ge296": "H297 1.58, H299 1.58, H298 1.85, Si23 2.74"}, "loewdin_charges_e": {"Si23": 0.21, "Ge24": -0.04, "Ge295": 0.27, "Ge296": 0.01, "mean of all atoms": 0.04}, "gap_eV": {"r²SCAN+rVV10": 1.42, "HSE06-D3(BJ)": 1.85}, "dipole_e_Å": 0.33, "other_bonds_since_the_reactants": "Si23–H298 formed, and Ge296–H298 parted"}]}, "structures": {"about": "Positions in Å of the reacting groups and the atoms that hold them, with the vacuum along +z. The slab is periodic in its plane, so two bonded atoms may be printed a cell apart. The minima and saddles are r²SCAN+rVV10's.", "the path's start": "Si23 7.75 10.70 13.44; Ge24 11.51 10.50 14.15; Si27 7.76 13.20 13.53; Si28 11.47 13.11 13.62; Si54 5.73 9.85 12.54; Si55 9.74 9.83 12.53; Si56 13.39 9.88 12.60; Ge295 9.79 7.95 16.30; Ge296 8.48 9.96 16.51; H297 9.19 11.29 16.68; H298 7.73 10.11 15.06; H299 7.23 9.90 17.38; H300 9.12 6.85 17.11; H301 9.80 7.59 14.83; H302 11.19 8.24 16.81", "the saddle": "Si23 7.75 10.69 13.54; Ge24 11.51 10.57 13.99; Si27 7.75 13.19 13.55; Si28 11.45 13.16 13.61; Si54 5.74 9.85 12.56; Si55 9.70 9.86 12.47; Si56 13.43 9.84 12.58; Ge295 10.78 8.46 15.57; Ge296 8.90 10.06 16.32; H297 9.13 11.58 16.39; H298 7.73 10.09 15.05; H299 7.73 9.75 17.30; H300 9.79 7.28 15.73; H301 11.58 7.90 14.34; H302 11.67 8.51 16.81", "the path's end": "Si23 7.71 10.70 13.67; Ge24 11.53 10.60 13.81; Si27 7.73 13.17 13.54; Si28 11.47 13.15 13.59; Si54 5.75 9.88 12.55; Si55 9.62 9.83 12.54; Si56 13.48 9.87 12.53; Ge295 11.68 9.52 15.98; Ge296 8.42 11.19 16.27; H297 7.02 11.86 16.55; H298 7.47 10.11 15.11; H299 8.15 9.88 17.11; H300 10.48 8.60 16.19; H301 12.95 8.66 15.97; H302 11.77 10.52 17.13"}, "notes_on_the_results": {"doubts": ["At the path's end one of a fragment's own H atoms bridges to its site. The equation's product has no such bridge, and the way on to it wasn't calculated.", "By the path's end, Si23–H298 formed, and Ge296–H298 parted too. The equation doesn't show that, and the energies include it."]}, "run_times": ["relaxations with the learned potential PET-MAD and D3(BJ) (294 atoms): 78 s on 8 vCPUs (Intel Xeon).", "r²SCAN+rVV10 relaxation in our DFT code, with the learned potential PET-MAD choosing the steps, 7 runs (294 atoms): 326 to 1,632 s each on 16 vCPUs (AMD EPYC, Intel Xeon).", "a run of our DFT code that needed more memory, 10 runs (294 to 302 atoms): 164 to 602 s each on 16 vCPUs (AMD EPYC).", "r²SCAN+rVV10 single point in our DFT code, with a search for lower electronic states, 15 runs (294 to 302 atoms): 258 to 1,033 s each on 32 vCPUs (AMD EPYC, Intel Xeon).", "search for the step's paths with the learned potential PET-MAD and D3(BJ) (302 atoms): 10,795 s on 16 vCPUs (AMD EPYC).", "r²SCAN+rVV10 relaxation of a molecule in our DFT code, with the learned potential PET-MAD choosing the steps (8 atoms): 21 s on 8 vCPUs (AMD EPYC).", "r²SCAN+rVV10 single point of a molecule in our DFT code, with a search for lower electronic states (8 atoms): 20 s on 8 vCPUs (AMD EPYC).", "r²SCAN+rVV10 search for saddles and their ends in our DFT code, with the learned potential PET-MAD choosing the steps (302 atoms): 2,089 s on 32 vCPUs (AMD EPYC).", "r²SCAN+rVV10 relaxation in our DFT code, with the learned potential PET-MAD choosing the steps, 5 runs (302 atoms): 214 to 570 s each on 32 vCPUs (AMD EPYC).", "rev-vdW-DF2 single point of a molecule in our DFT code, with a search for lower electronic states (8 atoms): 14 s on 8 vCPUs (AMD EPYC).", "RPBE single point of a molecule in our DFT code, with a search for lower electronic states (8 atoms): 6 s on 8 vCPUs (AMD EPYC).", "HSE06-D3(BJ) single point of a molecule in our DFT code, with a search for lower electronic states (8 atoms): 18 s on 8 vCPUs (AMD EPYC).", "rev-vdW-DF2 single point in our DFT code, with a search for lower electronic states, 2 runs (294 to 302 atoms): 275 to 429 s each on 32 vCPUs (Intel Xeon).", "RPBE single point in our DFT code, with a search for lower electronic states, 2 runs (294 to 302 atoms): 363 to 931 s each on 16 vCPUs (AMD EPYC).", "HSE06-D3(BJ) single point in our DFT code, with a search for lower electronic states, 2 runs (294 to 302 atoms): 44 to 54 s each on one H200.", "rev-vdW-DF2 single points on 3 structures in our DFT code, with a search for lower electronic states (302 atoms): 516 s on 32 vCPUs (AMD EPYC).", "RPBE single points on 3 structures in our DFT code, with a search for lower electronic states (302 atoms): 773 s on 16 vCPUs (AMD EPYC).", "HSE06-D3(BJ) single points on 3 structures in our DFT code, with a search for lower electronic states (302 atoms): 145 s on one H200.", "r²SCAN+rVV10 force constants by finite differences in our DFT code, 4 runs (294 to 302 atoms): 4,326 to 7,371 s each on 16 vCPUs (AMD EPYC, Intel Xeon).", "r²SCAN+rVV10 force constants by finite differences in our DFT code (8 atoms): 106 s on 8 vCPUs (AMD EPYC).", "search for the lowest product with the learned potential PET-MAD and D3(BJ) (302 atoms): 693 s on 16 vCPUs (Intel Xeon).", "ωB97M-V single point in our DFT code, with a search for lower electronic states (302 atoms): 208 s on one H200."]}